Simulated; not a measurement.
{"material": "amorphous In₆₀Sn₄₀ oxide", "family": "amorphous oxide semiconductors", "design": {"base": "In", "second": "Sn", "second_percent": 40, "third": null, "third_percent": 0, "fourth": null, "fourth_percent": 0}, "nominal_atomic_percent": {"In": 22.22, "O": 62.96, "Sn": 14.81}, "method": "One cell of this glass, which learned potentials quenched from the melt and DFT then relaxed. One cell's values scatter about the glass's. Springs kept the hot anions from pairing. So fast a quench leaves more disorder than a real glass has, and the composition may really crystallise or unmix. VASP then calculated the cells in r²SCAN+rVV10 at one k-point, without spin. A cell counts as relaxed if no force is over 0.15 eV/Å. A learned potential proposes how the ions follow a strain or a field, and directions in which it slides are pinned. That can leave one cell's modulus a fifth too high. The moduli are Voigt's averages, an upper bound. Neighbours are counted within 1.32 times the cation's usual distance to its three nearest anions, and their means are over the cations. The mean bond length averages each kind of bond's median. The formation energy is from the elements' crystals and molecules, whose runs had their own cutoff and k-meshes, with no correction. The electrons' responses are plain r²SCAN's. ε∞ is from our DFT code, by perturbation theory on a 3×3×3 mesh, with the cells as VASP had relaxed them. The ions' part of κ is VASP's, with Born charges from a finite field at one k-point. The spectrum is VASP's, of independent electrons on a 3×3×3 mesh, with the empty bands raised by HSE06's shift. Tauc's line is fitted where α is 30,000 to 200,000 per cm, and no gap is given where it ends well below the cells' lowest transitions. The index is at 633 nm, from our DFT code's ε∞, with that spectrum's dispersion.", "check_against_measurements": {"summary": "Against measurements on dense films and bulk glasses of oxides and oxynitrides, this method's mean error, and its root-mean-square error in a change, were: density 1% low and 5% (45 cases); Young's modulus 18% low and 21% (29 cases); index 1% high and 3% (34 cases); dielectric constant κ 3% low and 37% (76 cases); Tauc gap 13% low and 23% (31 cases, and 1 with no value). Over amorphous materials of all sorts, they were 1% high and 2% for 50 bond lengths, and 1% high and 13% for 53 coordination numbers. No formation energy or thermal conductivity was compared. Those cases had ε∞ from VASP's finite field at one k-point, so the index and κ with our DFT code's ε∞ haven't been compared with measurements.", "properties": {"density": {"bar": "met", "least_change_taken_as_resolved": "12%"}, "Young's modulus": {"bar": "missed, with an error in a change of 21% (23% among films), against a bar of 11% and 64% for predicting no change", "least_change_taken_as_resolved": "26%"}, "refractive index": {"bar": "missed, with an error in a change of 4.1% among films, against a bar of 3.5% and 19% for predicting no change", "least_change_taken_as_resolved": "7%"}, "dielectric constant κ": {"bar": "missed, with an error in a change of 37% (45% among films), against a bar of 15% and 90% for predicting no change", "least_change_taken_as_resolved": "57%"}, "mean bond length": {"bar": "missed, with an error in a change of 2.7% among films, against a bar of 2% and 22% for predicting no change", "least_change_taken_as_resolved": "4%"}, "mean coordination number": {"bar": "missed, with an error in a change of 13% (15% among films), against a bar of 10% and 69% for predicting no change", "least_change_taken_as_resolved": "17%"}}}, "atoms_in_the_cell": {"In": 22, "O": 63, "Sn": 15}, "density_g_per_cm3": 6.765, "youngs_modulus_gpa": 114.205, "mean_coordination": 5.892, "mean_bond_length_angstrom": 2.139, "formation_energy_ev_per_atom": -1.759, "static_dielectric_constant": 16.002, "refractive_index": 2.189, "bulk_modulus_gpa": 114.324, "shear_modulus_gpa": 42.821, "electronic_dielectric_constant": 4.466, "hse06_gap_between_levels_at_gamma_ev": 2.025, "failures": [], "structure_from_the_learned_potential": {"cubic_cell_side_angstrom": 10.962, "positions_angstrom": {"In": [[8.627, 1.573, 5.543], [9.93, 8.071, 7.034], [7.327, 9.735, 4.616], [4.949, 8.034, 7.259], [8.766, 4.212, 3.829], [1.948, 7.121, 6.571], [1.678, 0.83, 10.695], [5.4, 4.509, 2.639], [9.334, 2.366, 8.892], [2.522, 2.602, 2.979], [4.918, 2.464, 10.881], [8.721, 7.265, 1.736], [6.638, 0.977, 8.053], [10.945, 5.806, 9.443], [7.751, 4.583, 10.933], [5.182, 4.722, 8.151], [2.834, 10.444, 5.1], [7.547, 1.515, 2.066], [4.644, 10.454, 2.196], [10.66, 9.463, 4.334], [5.368, 1.626, 4.747], [10.621, 3.986, 1.13]], "O": [[1.481, 4.982, 6.624], [0.977, 10.764, 3.307], [9.202, 0.274, 3.926], [4.359, 3.521, 4.164], [8.122, 0.668, 9.428], [5.471, 2.594, 8.888], [9.473, 2.674, 2.449], [6.421, 5.259, 6.383], [1.555, 2.015, 7.467], [10.118, 9.716, 8.415], [1.78, 3.185, 4.803], [0.473, 9.909, 0.178], [3.983, 3.412, 7.034], [4.143, 6.15, 1.595], [7.86, 2.749, 7.245], [6.5, 3.273, 1.16], [1.455, 4.822, 2.16], [3.859, 6.115, 6.838], [8.687, 6.808, 8.161], [10.427, 8.131, 2.61], [6.851, 0.455, 5.997], [5.319, 8.729, 0.846], [10.799, 1.017, 9.667], [4.129, 9.193, 3.796], [2.086, 7.895, 2.27], [4.792, 0.117, 8.584], [10.14, 1.45, 7.035], [3.234, 8.773, 6.446], [9.162, 3.118, 10.802], [9.079, 9.245, 5.653], [7.525, 8.002, 3.371], [0.971, 4.173, 10.401], [1.514, 6.688, 10.839], [3.549, 8.29, 9.93], [3.986, 0.867, 6.161], [9.996, 5.494, 2.716], [6.45, 8.208, 5.867], [3.677, 0.904, 3.461], [3.061, 2.206, 9.982], [3.116, 10.34, 0.586], [7.285, 5.373, 2.966], [9.901, 3.22, 5.177], [9.105, 0.275, 1.166], [10.084, 4.264, 7.972], [8.691, 8.616, 10.82], [5.59, 0.55, 0.537], [8.756, 5.788, 5.45], [7.209, 2.589, 4.037], [9.507, 5.849, 0.12], [5.661, 6.832, 8.856], [6.89, 6.556, 0.242], [6.39, 9.222, 8.99], [7.203, 4.711, 8.983], [2.23, 10.869, 8.776], [0.39, 7.537, 5.123], [5.089, 6.175, 4.107], [0.542, 7.26, 8.095], [3.736, 3.468, 1.443], [0.94, 10.224, 5.995], [6.372, 0.132, 3.251], [4.148, 5.11, 10.158], [1.028, 1.977, 1.51], [2.466, 6.172, 4.321]], "Sn": [[3.757, 7.341, 3.265], [8.202, 4.837, 7.226], [3.206, 4.541, 5.567], [4.864, 9.983, 10.226], [6.956, 6.577, 4.774], [0.535, 0.136, 7.758], [0.439, 3.295, 6.437], [0.655, 6.575, 3.256], [1.933, 8.591, 0.323], [4.873, 6.938, 10.801], [9.545, 10.395, 10.282], [2.551, 4.917, 0.444], [10.525, 0.896, 2.468], [3.474, 1.631, 8.028], [7.507, 7.641, 9.516]]}}, "structure_relaxed_by_dft": {"cubic_cell_side_angstrom": 10.927, "positions_angstrom": {"In": [[8.589, 1.574, 5.522], [9.897, 8.041, 7.001], [7.275, 9.707, 4.614], [4.908, 8.032, 7.249], [8.737, 4.208, 3.814], [1.937, 7.104, 6.543], [1.674, 0.832, 10.657], [5.394, 4.492, 2.628], [9.3, 2.357, 8.871], [2.508, 2.611, 2.968], [4.913, 2.461, 10.835], [8.674, 7.237, 1.739], [6.616, 0.963, 8.03], [10.915, 5.786, 9.404], [7.726, 4.566, 10.908], [5.178, 4.699, 8.12], [2.785, 10.418, 5.048], [7.524, 1.504, 2.051], [4.636, 10.429, 2.188], [10.596, 9.424, 4.313], [5.338, 1.632, 4.738], [10.587, 3.966, 1.123]], "O": [[1.474, 4.972, 6.618], [0.997, 10.734, 3.327], [9.178, 0.279, 3.916], [4.337, 3.517, 4.146], [8.087, 0.662, 9.415], [5.477, 2.588, 8.854], [9.45, 2.664, 2.456], [6.405, 5.225, 6.348], [1.539, 2.0, 7.449], [10.062, 9.666, 8.401], [1.765, 3.167, 4.798], [0.462, 9.872, 0.188], [3.976, 3.386, 7.001], [4.131, 6.123, 1.583], [7.826, 2.74, 7.219], [6.482, 3.258, 1.162], [1.461, 4.799, 2.148], [3.854, 6.097, 6.823], [8.671, 6.774, 8.13], [10.389, 8.117, 2.584], [6.814, 0.453, 5.979], [5.299, 8.693, 0.856], [10.759, 1.012, 9.64], [4.115, 9.168, 3.78], [2.084, 7.872, 2.254], [4.768, 0.106, 8.549], [10.094, 1.433, 7.008], [3.208, 8.758, 6.403], [9.122, 3.088, 10.783], [9.022, 9.213, 5.64], [7.493, 7.991, 3.364], [0.969, 4.138, 10.346], [1.531, 6.657, 10.79], [3.545, 8.262, 9.881], [3.952, 0.849, 6.127], [9.971, 5.483, 2.707], [6.408, 8.188, 5.86], [3.66, 0.911, 3.437], [3.056, 2.198, 9.936], [3.112, 10.312, 0.583], [7.274, 5.375, 2.927], [9.863, 3.227, 5.17], [9.083, 0.263, 1.176], [10.064, 4.246, 7.95], [8.66, 8.577, 10.809], [5.591, 0.553, 0.532], [8.743, 5.79, 5.434], [7.169, 2.602, 4.022], [9.488, 5.829, 0.11], [5.649, 6.821, 8.822], [6.865, 6.532, 0.252], [6.402, 9.212, 8.984], [7.195, 4.709, 8.956], [2.213, 10.809, 8.75], [0.375, 7.503, 5.098], [5.079, 6.152, 4.099], [0.55, 7.247, 8.075], [3.728, 3.446, 1.427], [0.907, 10.17, 5.981], [6.353, 0.14, 3.243], [4.153, 5.081, 10.112], [1.026, 1.971, 1.499], [2.463, 6.153, 4.298]], "Sn": [[3.76, 7.318, 3.245], [8.187, 4.815, 7.195], [3.201, 4.534, 5.554], [4.859, 9.951, 10.196], [6.937, 6.566, 4.766], [0.516, 0.119, 7.74], [0.439, 3.285, 6.424], [0.659, 6.565, 3.231], [1.928, 8.567, 0.312], [4.861, 6.912, 10.762], [9.503, 10.351, 10.262], [2.547, 4.881, 0.423], [10.504, 0.893, 2.469], [3.454, 1.612, 7.988], [7.497, 7.607, 9.485]]}}, "run_times": ["r²SCAN response to a field in our DFT code, 4 runs (97 to 100 atoms): 28 s each on one H100."]}